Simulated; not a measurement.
{"formula": "Mg", "space_group": "P6_3/mmc", "property": "the optical frequencies, with the atoms that move in each", "method": {"name": "lattice dynamics at Γ, starting from the crystal as relaxed in r²SCANh", "program": "our DFT code", "run_in": "r²SCANh", "as_run": ["Our DFT code calculated the vibrations at Γ from displacements in r²SCANh, for the relaxed crystal. No second code here has checked a metal's vibrations in a hybrid."], "in_general": "The harmonic frequencies at the zone centre of the primitive cell are calculated in the ground state's own method and magnetic order, for a metal or an insulator. They leave out the longitudinal shift, anharmonicity and the rest of the zone, so they can't show that a crystal is stable. Against 15 or more crystals' measurements, r²SCAN's and HSE06's highest frequency was typically 2 or 3% off, more if soft. Our DFT code gives the force constants, or VASP the forces on displaced atoms, from which our own scripts take them. The scripts impose the crystal's symmetry and the acoustic sum rule, and find the modes."}, "notes": ["Our DFT code calculated the vibrations at Γ from displacements in r²SCANh, for the relaxed crystal. No second code here has checked a metal's vibrations in a hybrid."], "values": {"lowest_optical_vibration_at_Γ_in_cm⁻¹": 140, "highest_vibration_at_Γ_without_the_longitudinal_shift_in_cm⁻¹": 274}, "structure": {"cell": {"a": 3.2, "c": 5.087}, "sites": [["Mg", "2c", "1/3", "2/3", 0.25]], "relaxed_in": "r²SCANh", "starting_structure": "a measured one from the Crystallography Open Database"}, "notes_on_the_results": {"notes": ["Optical vibrations at Γ in cm⁻¹: 140 (×2), 274.", "The root mean square of all the frequencies at Γ, with the three acoustic ones as zero, is 138 cm⁻¹."]}, "run_times": {"this_calculation": ["Our DFT code, r²SCANh finite-difference Γ-point phonons with their ground state (2 atoms, 5,733 k-points): 5.7 min on 32 vCPUs (Intel Xeon).", "Our DFT code, r²SCAN single point with band energies (2 atoms, 1,152 k-points, bands at 356 k-points): 3 s on 4 vCPUs (AMD EPYC).", "Together these used 3.0 vCPU-hours."]}}